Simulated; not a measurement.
{"formula": "RbPuP2S7", "space_group": "P2_1/c", "property": "band gap", "method": {"name": "HSE06, without phonons or spin–orbit coupling", "program": "dft", "known_error": "We have no test on such magnets, and in our tests on four magnetic dioxides of actinides HSE06 missed the measured gap by 0.3 eV on average."}, "notes": ["The least direct gap is taken within one spin.", "HSE06's band edges were sought on its k-mesh, at points where the ground state's bands lie at or near their edges, and where its own levels pointed to a narrower gap. So a place that symmetry doesn't fix is usually taken from those bands, and is only rough.", "Spin–orbit coupling, which is left out, splits a partly filled f shell, and may change this gap markedly.", "Coordinates of k are in the reciprocal axes of the conventional cell.", "The remaining notes are on the crystal's structure and ground state.", "A partly filled 5f shell has several states in r²SCAN, and a calculation can end in one that is up to 0.1 eV per atom above the lowest, with another gap and another ranking of the magnetic orders.", "r²SCAN puts the filled 5f levels of plutonium too high and the empty ones too low, so the real gap may be much wider than r²SCAN's.", "r²SCAN can choose the wrong magnetic order, or give one to a crystal that really has none."], "caution": "The crystal's structure or ground state is in some doubt; see the notes after the results.", "structure": {"cell": {"a": 9.978, "b": 12.496, "c": 9.082, "beta": 90.63}, "sites": [["Rb", "4e", 0.0999, 0.1961, 0.1334], ["Pu", "4e", 0.3627, 0.6406, 0.609], ["P", "4e", 0.2339, 0.6035, 0.9778], ["P", "4e", 0.3155, 0.036, 0.8035], ["S", "4e", 0.1411, 0.5587, 0.79], ["S", "4e", 0.1428, 0.7086, 0.1112], ["S", "4e", 0.1707, 0.525, 0.4314], ["S", "4e", 0.2533, 0.0503, 0.5792], ["S", "4e", 0.3523, 0.1915, 0.8526], ["S", "4e", 0.4147, 0.6673, 0.928], ["S", "4e", 0.4813, 0.5572, 0.3231]], "relaxed_in": "r²SCAN", "starting_structure": "a measured one from the Crystallography Open Database"}, "values": {"band_gap_eV": 3.16, "gap_type": "indirect, but nearly direct", "valence_top_at": "zone-boundary point k = (0.5, 0.5, 0)", "conduction_bottom_at": "near k = (0.5, 0, −0.17)", "least_direct_gap_eV": 3.18, "least_direct_gap_at": "zone-boundary point k = (0.5, 0.5, 0)", "band_gap_with_spin_orbit_eV": null}, "ground_state": {"method": "r²SCAN", "program": "dft", "energy_above_hull_meV_per_atom": 0, "band_gap_eV": 0.92, "band_gap_with_spin_orbit_eV": 0.82, "magnetic_order": "ferromagnetic", "kind_of_order_is_decided_in_this_method": false}, "notes_on_the_results": {"notes": ["At their nearest, the two edges' k-points lie 0.28 Å⁻¹ apart.", "Both edges belong to the majority spin.", "HSE06 with spin–orbit coupling isn't set up here for magnets. The change that the coupling makes in r²SCAN would leave a gap of 3.06 eV, but what it does to this partly filled shell there needn't hold in HSE06.", "The remaining notes are on the crystal's structure and ground state.", "The ground state's moments on plutonium are the spins alone, without the orbital moments that spin–orbit coupling brings. The real moments on plutonium, and their order, may be quite different, or they may vanish.", "The magnetic order is undecided, since the lowest states are too close to rank with confidence.", "The ground state's band edges weren't searched for again with spin–orbit coupling, so its gap with that may be too wide."]}, "run_times": {"this_property": ["HSE06 single point with band energies, 2 runs (44 atoms, 4 k-points, bands at 6 k-points, spin-polarised): 19 to 24 min each on 32 vCPUs (AMD EPYC).", "PBEsol+U single point, 2 runs (44 atoms, 4 k-points, spin-polarised): 63 s to 2.7 min each on 4 vCPUs (AMD EPYC).", "PBEsol+U search for the lowest filling of the orbitals (44 atoms, 4 k-points, spin-polarised, light settings): 3.2 min on 16 vCPUs (AMD EPYC).", "Together these used 24 vCPU-hours."]}}